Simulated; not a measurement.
{"series": "Capture at the levels of Li_Zn–v_O in wurtzite ZnO", "what_changes": "the charge", "about": "These values are gathered from the members' own records, and the series may have further members that aren't given here. A pair of members is compared in the methods that have both. The methods disagree on it if two put it in opposite orders, each by more than any stated margin, and it's otherwise too close to tell if one is within that margin. Signs are counted likewise. A percentage is null where the mean size is within the margin. Agreement between methods doesn't show that they're right.", "quantities": [{"quantity": "the level above the valence band, in eV", "methods_and_checks": ["DFT, in supercells of 120 to 224 sites, with the screened hybrid HSE06, r²SCAN with 1/ε∞ of exact exchange (DD-r²SCAN), the middle-range hybrid HISS and plain r²SCAN. Each has its own band edges and its own curves, along the line between the two charges' minima. A small v is a vacancy. HSE06's levels passed their lab check, missing 55 measured ones, mostly in Si, Ge and GaN, by 0.13 eV on average (10% of the gap), while HISS's and r²SCAN's failed it. HSE06's differences within a host missed by 0.14 eV, nearly their own mean size, its only three in oxides were about 0.4 eV too shallow, and no gate oxide or silicon nitride was checked."], "members": [{"member": "(+1/0)", "note": "0 is never the stable charge. It's outside the gap in r²SCAN.", "HSE06": 2.47, "DD-r²SCAN": 2.95, "HISS": 3.13, "r²SCAN": 1.49}, {"member": "(0/-1)", "note": "0 is never the stable charge.", "HSE06": 2.01, "DD-r²SCAN": 2.55, "HISS": 2.68, "r²SCAN": 1.01}], "agreement": {"margin": 0.03, "all methods": {"on_each_member's_sign": {"agree": 2, "disagree": 0}, "on_each_pair's_order": {"disagree": 0}}, "DD-r²SCAN against HSE06": {"on_each_member's_sign": {"agree": 2, "disagree": 0}, "on_each_pair's_order": {"disagree": 0}, "mean_difference": 0.51, "mean_absolute_difference_as_percent_of_the_mean_size": 22.8, "mean_absolute_difference_in_changes_between_members_as_percent_of_their_mean_size": 13.0}, "HISS against HSE06": {"on_each_member's_sign": {"agree": 2, "disagree": 0}, "on_each_pair's_order": {"disagree": 0}, "mean_difference": 0.665, "mean_absolute_difference_as_percent_of_the_mean_size": 29.7, "mean_absolute_difference_in_changes_between_members_as_percent_of_their_mean_size": 2.2}, "r²SCAN against HSE06": {"on_each_member's_sign": {"agree": 2, "disagree": 0}, "on_each_pair's_order": {"disagree": 0}, "mean_difference": -0.99, "mean_absolute_difference_as_percent_of_the_mean_size": 44.2, "mean_absolute_difference_in_changes_between_members_as_percent_of_their_mean_size": 4.3}}}, {"quantity": "the mean of the two charges' relaxation energies, in eV", "methods_and_checks": ["DFT, in supercells of 120 to 224 sites, with the screened hybrid HSE06, r²SCAN with 1/ε∞ of exact exchange (DD-r²SCAN), the middle-range hybrid HISS and plain r²SCAN. Each has its own band edges and its own curves, along the line between the two charges' minima. A small v is a vacancy. These missed their lab check: 20 in HSE06, mostly in GaN, were too large by 0.17 eV on average (53% of their mean), as an offset and not a factor, though changes within a host were good to 28%."], "members": [{"member": "(+1/0)", "note": "0 is never the stable charge. HSE06's, DD-r²SCAN's, HISS's and r²SCAN's rest on an extended curve.", "HSE06": 1.16, "DD-r²SCAN": 1.22, "HISS": 1.31}, {"member": "(0/-1)", "note": "0 is never the stable charge.", "HSE06": 1.04, "DD-r²SCAN": 1.12, "HISS": 1.22, "r²SCAN": 0.86}]}, {"quantity": "the classical barrier to capturing an electron, in eV, where the level is in the gap and the curves give one under 2.5", "methods_and_checks": ["DFT, in supercells of 120 to 224 sites, with the screened hybrid HSE06, r²SCAN with 1/ε∞ of exact exchange (DD-r²SCAN), the middle-range hybrid HISS and plain r²SCAN. Each has its own band edges and its own curves, along the line between the two charges' minima. A small v is a vacancy. These missed their lab check: half of 16 in HSE06 were 0.12 to 2.3 eV where the measured activation energy is under 0.09, so a high one doesn't show that the real capture is slow."], "members": [{"member": "(+1/0)", "note": "0 is never the stable charge. HSE06's, DD-r²SCAN's and HISS's rest on an extended curve."}, {"member": "(0/-1)", "note": "0 is never the stable charge.", "HSE06": 0.07, "DD-r²SCAN": 0.02, "HISS": 0.04}]}, {"quantity": "the classical barrier to capturing a hole, in eV, where the level is in the gap and the curves give one under 2.5", "methods_and_checks": ["DFT, in supercells of 120 to 224 sites, with the screened hybrid HSE06, r²SCAN with 1/ε∞ of exact exchange (DD-r²SCAN), the middle-range hybrid HISS and plain r²SCAN. Each has its own band edges and its own curves, along the line between the two charges' minima. A small v is a vacancy. These missed their lab check: half of 16 in HSE06 were 0.12 to 2.3 eV where the measured activation energy is under 0.09, so a high one doesn't show that the real capture is slow."], "members": [{"member": "(+1/0)", "note": "0 is never the stable charge."}, {"member": "(0/-1)", "note": "0 is never the stable charge. DD-r²SCAN's and r²SCAN's rest on an extended curve.", "r²SCAN": 0.02}]}]}